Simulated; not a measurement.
{"formula": "Zn2TaMoO6", "space_group": "P2_1/m", "property": "orbital make-up of the electronic states", "method": {"name": "r²SCAN+U (U = 2.7 eV on Mo), with Löwdin's projections of the states", "program": "our DFT code", "known_error": "In our tests on eleven compounds of Cr to Ni, VASP's U, which acts on other orbitals than our DFT code's, gave the d states 1 to 9 points more of the valence edge, in one made the lowest empty state another band's, and moved the d states' centre up by up to 0.4 eV and the anion's p down by up to 0.6 in the five where those were compared, while another choice of orbitals often changes a share by 10 to 60% of itself."}, "notes": ["Our DFT code projects the states on free atoms' orbitals, made orthogonal by Löwdin's method, and our own script averages over energy, so counts and shares are approximate.", "A shell's centre is the mean energy of the middle 80% of its filled states, over all its element's atoms, and its marks are the means around their 10% and 90% points. Its count includes its share of the bonds, so a formally empty shell has one too.", "What a shell has below the lowest energy that is counted, as in the 2s bands of N, O and F, is left out, so its count can be short.", "In our tests against measurement (in arXiv:1505.05245 and arXiv:2007.11150), r²SCAN put the d states of Zn and Cd 1.6 to 3.2 eV too high.", "Energies are from the valence-band top, and states are counted down to −12 eV, or −17 for Zn 3d. A shell may have gaps between its marks, so its centre is a mean and needn't be a level. Weight in a distant band can pull a mark far out, and the centre too.", "The U lowers the filled states of the shell that it acts on and raises the empty ones, so these figures depend on its size.", "The shares of the highest filled and the lowest empty state are means over any states that are degenerate with them. Those within 0.3 eV can differ, since a flatter band nearby can outweigh that state.", "The rest of the states lies in shells that aren't named, such as most elements' outer s, or in no orbital, as between the atoms. Most metals' empty p shells aren't projected on, so their neighbours' counts and shares take in part of that weight.", "These states are calculated without spin–orbit coupling, which would split Ta 5d.", "The remaining notes are on the crystal's structure and ground state.", "The gap in r²SCAN+U may be too narrow, but a U on Mo or W can also open a gap in a crystal that is really a metal.", "r²SCAN+U can choose the wrong magnetic order, or give one to a crystal that really has none."], "structure": {"cell": {"a": 5.316, "b": 7.727, "c": 5.324, "beta": 91.67}, "sites": [["Zn", "2e", 0.0327, 0.25, 0.5042], ["Zn", "2e", 0.5189, 0.25, 0.9796], ["Ta", "2a", 0, 0, 0], ["Mo", "2d", 0.5, 0, 0.5], ["O", "2e", 0.3969, 0.25, 0.623], ["O", "2e", 0.9207, 0.25, 0.8768], ["O", "4f", 0.1619, 0.5666, 0.6851], ["O", "4f", 0.3217, 0.0686, 0.1531]], "relaxed_in": "r²SCAN+U (U = 2.7 eV on Mo)", "starting_structure": "a calculated one from the Alexandria database"}, "values": {"filled_shells": {"Zn 3d": {"electrons_per_atom": 9.9, "centre_eV": -5.89, "lower_mark_eV": -6.8, "upper_mark_eV": -3.8}, "Ta 5d": {"electrons_per_atom": 2.4, "centre_eV": -5.33, "lower_mark_eV": -7.1, "upper_mark_eV": -2.3}, "Mo 4d": {"electrons_per_atom": 4.1, "centre_eV": -2.56, "lower_mark_eV": -6.4, "upper_mark_eV": -0.1}, "O 2p": {"electrons_per_atom": 5.1, "centre_eV": -3.98, "lower_mark_eV": -6.7, "upper_mark_eV": -1.9}}, "shares_within_0.3_eV_of_the_valence_band_top_percent": {"Mo 4d": 56, "O 2p": 36, "Ta 5d": 3, "Zn 3d": 1, "the rest": 4}, "shares_within_0.3_eV_of_the_conduction_band_bottom_percent": {"Ta 5d": 62, "O 2p": 14, "Mo 4d": 10, "the rest": 14}, "shares_of_the_highest_filled_state_percent": {"Mo 4d": 55, "O 2p": 39, "Zn 3d": 1, "Ta 5d": 1, "the rest": 3}, "shares_of_the_lowest_empty_state_percent": {"Ta 5d": 70, "Mo 4d": 15, "O 2p": 11, "the rest": 4}}, "ground_state": {"method": "r²SCAN+U", "program": "our DFT code", "energy_above_hull_meV_per_atom": 84, "magnetic_order": "antiferromagnetic"}, "run_times": {"this_property": ["Our DFT code, r²SCAN+U single point with density of states (40 atoms, 60 k-points, 462-point k-mesh for the density of states, spin-polarised): 7.3 min on 16 vCPUs (AMD EPYC)."]}}